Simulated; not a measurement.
{"material": "amorphous SiO₂/largely crystalline HfO₂ with an oxide layer of 75% Tc and 25% Ba", "family": "dipole layers between amorphous silica and largely crystalline hafnia", "design": {"dopant": "Tc", "codopant": "Ba", "share": 25}, "added_cations_1e14_per_cm2": {"Ba": 1.81, "Tc": 5.44}, "method": "Learned potentials made this structure. NEP89 quenched the two films, and PET-MAD relaxed them, and then, with every mass set to 25 u, melted the middle of the stack at 5000 K, held it at 3200 K for 4.5 ps, cooled it to 1400 K in 9 ps and then to 100 K, and relaxed it. r²SCAN at 500 eV (PAW, Γ point, dipole correction) then relaxed it for up to 12 steps, towards 0.12 eV/Å. Atoms tagged 0 stayed where the potentials put them, and those tagged 2 moved as one body. The undoped stacks' and crystalline oxides' values were calculated beforehand in the DFT code, with the same PAW files. A threshold shift is the vacuum step of a blank, which is the same stack with a layer of HfO₂, less this stack's. In trials with Tc alone, no chain of bonds joined the silica to the hafnia in 8 of 11 cells. The shift of such a cell is that of two separate faces with the oxide between them, and not of a bonded gate stack.", "check_against_measurements": "This method missed its check: for six elements, differences between mean shifts were 0.32 V off, where 0.25 was allowed and predicting no change gives 0.44. That supports a large change's direction, and not its size. The other quantities are unchecked. No measured shift was compared for Ba. No measured shift was compared for Tc.", "limits": "There is no silicon channel, gate metal or fixed charge, and the layer was put at the interface by hand. The potentials have no explicit long-range electrostatics. PET-MAD's energies favour large dipoles more than r²SCAN's do, so it probably exaggerates differences between layers. The slab's free faces can set its gap. The melt's height is fixed by an assumed volume for each oxide, which the added thickness mostly repeats.", "note": "This is one small glass. Its step scatters from glass to glass by 0.6 to 1.2 V, depending on the layer, so only the mean of many is a prediction. A state's shares are as the DFT code divides it among the atoms, and another division would give other shares.", "zero_of_the_shifts": "The blank only adds HfO₂ to HfO₂, which should shift nothing, yet its vacuum step lies 0.26 ± 0.05 V from that of the stack with no layer, for an unknown cause. So the zero of these shifts is unsure by about that much, and those from the blank were mostly more negative than the measured ones.", "r2SCAN": {"vacuum_step_hafnia_less_silica_eV": 0.648, "slab_gap_eV": 0.571, "highest_filled_state_shares": {"O": 0.95, "Si": 0.0, "Hf": 0.05, "Ba": 0.0, "Tc": 0.0}, "lowest_empty_state_shares": {"O": 0.5, "Si": 0.01, "Hf": 0.0, "Ba": 0.0, "Tc": 0.49}, "threshold_shift_V": -2.043, "largest_force_left_eV_per_angstrom": 0.735, "dopants": {"Ba": {"effective_coordination_number": 6.34, "oxygen_bond_angstrom": 2.704, "share_of_its_oxygens_on_Si": 0.47, "share_of_its_oxygens_on_Hf": 0.27}, "Tc": {"effective_coordination_number": 4.12, "oxygen_bond_angstrom": 1.74, "share_of_its_oxygens_on_Si": 0.04, "share_of_its_oxygens_on_Hf": 0.62}}, "Si_O_Si_bridges": 45, "oxygens_on_one_Si": 6, "O_O_bonds": 0}, "structure_from_the_learned_potentials": {"cell_angstrom": [10.5, 10.5, 32.0], "elements": "O O Si O Si O O O O O Si Si O O O O O O O Si O O Si O O O O O Si O O O O Si O Si O Si O O Si O O O Si O O O Si O Si Si Si Si Si O O O O O O O O O Si Si Si Si O Si O Si O O O Hf O O O O O O O Hf Hf O O O O O Hf Hf O O O O O O Hf Hf O O Hf O Hf O O Hf Hf O Hf Hf O O Hf O Hf O O Hf O O O O O O Hf O Hf O O Hf O O O Hf O Hf Hf O O Hf Hf O O O O O Ba Tc O O O Tc O Ba O O O O Tc Tc O O O O O O Tc O O Tc O O O", "tags": "1110110010000111110001001100101010111010100110110100000000110000011111112122121211122221112122111121111112211221122212222121222211221112112221121111111111111111111111111111111", "positions_angstrom": [[0.81, 3.61, 11.784], [10.257, 3.901, 9.39], [2.136, 0.553, 9.62], [2.556, 7.418, 8.864], [0.087, 2.835, 10.551], [6.592, 1.965, 13.55], [2.048, 0.667, 8.037], [3.734, 3.728, 6.103], [1.536, 9.59, 9.991], [0.396, 8.59, 7.819], [4.088, 7.032, 8.514], [5.14, 9.681, 6.985], [4.251, 5.845, 7.426], [2.325, 0.172, 12.672], [5.02, 0.097, 12.486], [7.592, 4.251, 12.601], [0.105, 7.582, 10.192], [0.96, 6.234, 12.175], [7.866, 5.01, 7.714], [4.957, 4.532, 6.788], [5.914, 10.472, 8.186], [8.266, 10.484, 9.451], [1.022, 4.642, 8.677], [4.654, 8.32, 7.724], [6.794, 1.349, 11.014], [6.336, 8.834, 10.315], [7.579, 8.41, 8.015], [7.849, 2.363, 8.454], [6.675, 3.544, 13.702], [9.134, 9.117, 5.943], [9.192, 2.074, 10.873], [1.551, 3.405, 7.765], [7.122, 4.26, 10.086], [1.189, 8.236, 9.168], [3.463, 1.51, 17.556], [10.089, 6.896, 11.582], [4.5, 7.735, 12.094], [7.139, 3.821, 8.534], [3.125, 4.867, 12.425], [9.204, 5.132, 5.571], [1.727, 4.953, 11.578], [6.347, 9.361, 5.909], [3.873, 10.435, 6.312], [1.969, 5.065, 9.942], [6.51, 0.684, 12.507], [7.524, 7.031, 5.828], [6.701, 6.48, 11.541], [1.06, 1.612, 10.196], [2.306, 0.413, 6.453], [3.548, 0.727, 10.35], [7.704, 5.474, 6.166], [7.001, 9.549, 9.009], [0.225, 5.644, 5.959], [2.143, 3.384, 6.223], [7.676, 8.526, 6.39], [5.615, 3.677, 8.005], [6.231, 4.824, 5.759], [2.024, 1.841, 5.72], [4.946, 6.638, 9.776], [7.508, 10.027, 13.052], [0.423, 7.21, 5.503], [0.58, 5.734, 7.553], [1.295, 9.807, 5.788], [1.266, 4.502, 5.394], [0.193, 8.676, 6.228], [5.601, 7.532, 10.955], [7.623, 5.19, 11.289], [7.977, 1.52, 9.906], [9.129, 5.686, 11.105], [3.619, 3.548, 13.37], [3.849, 2.375, 12.322], [3.614, 0.774, 12.022], [9.229, 6.975, 24.771], [6.175, 4.828, 20.549], [7.48, 9.728, 26.544], [5.732, 8.439, 26.165], [0.425, 5.988, 23.051], [2.234, 4.455, 24.581], [4.327, 4.716, 18.411], [3.983, 2.045, 26.603], [0.4, 0.674, 23.064], [9.328, 7.09, 21.326], [2.856, 3.375, 14.703], [9.236, 3.197, 26.169], [0.481, 0.611, 25.07], [5.737, 4.447, 24.584], [0.485, 2.045, 26.598], [8.004, 0.529, 22.773], [7.333, 8.882, 16.035], [0.623, 0.614, 20.637], [9.23, 8.44, 26.163], [9.328, 5.09, 22.226], [3.977, 9.73, 26.539], [7.481, 7.288, 26.591], [8.32, 7.246, 18.39], [0.729, 8.673, 22.481], [2.079, 5.498, 21.232], [7.473, 5.555, 22.946], [7.481, 5.856, 25.065], [7.9, 8.367, 14.211], [4.937, 9.654, 17.93], [4.053, 6.903, 23.035], [5.06, 8.79, 22.6], [8.602, 9.58, 20.865], [2.049, 10.309, 22.09], [3.978, 7.29, 26.591], [3.981, 4.485, 26.536], [6.814, 8.746, 17.875], [4.664, 6.438, 13.631], [0.477, 9.731, 26.535], [3.98, 5.858, 25.065], [9.73, 10.392, 19.454], [8.739, 1.558, 20.204], [7.485, 2.043, 26.606], [3.982, 0.611, 25.077], [0.483, 4.486, 26.532], [9.714, 1.855, 21.966], [5.735, 9.698, 24.586], [2.232, 6.978, 24.767], [5.736, 3.194, 26.171], [2.234, 1.726, 24.782], [10.444, 8.41, 19.487], [5.731, 6.972, 24.774], [7.085, 8.304, 22.825], [2.229, 9.701, 24.581], [9.234, 4.45, 24.581], [2.234, 3.197, 26.167], [5.734, 1.722, 24.789], [6.24, 3.905, 22.479], [3.524, 6.508, 15.077], [9.232, 1.726, 24.785], [7.483, 0.609, 25.078], [2.434, 2.06, 22.067], [5.987, 2.103, 21.822], [7.777, 10.201, 18.582], [2.23, 8.442, 26.16], [3.956, 0.028, 22.986], [6.98, 0.618, 20.962], [0.48, 5.86, 25.059], [7.486, 4.484, 26.539], [9.225, 9.701, 24.584], [8.922, 8.829, 22.634], [2.106, 7.127, 22.475], [0.482, 7.29, 26.587], [10.103, 4.398, 14.21], [5.18, 4.253, 13.654], [4.064, 4.068, 22.07], [10.466, 0.228, 17.458], [2.323, 4.836, 16.607], [2.45, 3.681, 21.42], [5.628, 1.527, 19.258], [5.745, 7.071, 18.778], [0.453, 6.132, 18.493], [9.667, 6.774, 19.427], [6.408, 7.131, 14.151], [0.017, 10.302, 12.307], [9.373, 7.857, 12.65], [6.993, 4.756, 17.865], [3.088, 8.626, 21.518], [3.177, 0.296, 19.983], [9.842, 0.573, 15.854], [5.826, 5.332, 18.921], [9.697, 4.413, 16.85], [9.692, 9.617, 14.862], [2.586, 3.316, 19.785], [0.387, 1.581, 14.996], [8.836, 6.56, 15.272], [0.389, 3.545, 21.823], [4.277, 0.61, 18.721], [8.378, 1.378, 15.969], [7.379, 3.981, 15.122], [8.992, 4.842, 15.382], [8.26, 3.298, 22.265], [9.191, 5.156, 20.08], [5.714, 9.605, 20.892]]}, "structure_after_r2SCAN": {"cell_angstrom": [10.5, 10.5, 32.0], "elements": "O O Si O Si O O O O O Si Si O O O O O O O Si O O Si O O O O O Si O O O O Si O Si O Si O O Si O O O Si O O O Si O Si Si Si Si Si O O O O O O O O O Si Si Si Si O Si O Si O O O Hf O O O O O O O Hf Hf O O O O O Hf Hf O O O O O O Hf Hf O O Hf O Hf O O Hf Hf O Hf Hf O O Hf O Hf O O Hf O O O O O O Hf O Hf O O Hf O O O Hf O Hf Hf O O Hf Hf O O O O O Ba Tc O O O Tc O Ba O O O O Tc Tc O O O O O O Tc O O Tc O O O", "tags": "1110110010000111110001001100101010111010100110110100000000110000011111112122121211122221112122111121111112211221122212222121222211221112112221121111111111111111111111111111111", "positions_angstrom": [[0.854, 3.635, 11.754], [10.262, 3.903, 9.388], [2.175, 0.572, 9.628], [2.556, 7.418, 8.864], [0.112, 2.843, 10.557], [6.596, 2.06, 13.647], [2.048, 0.667, 8.037], [3.734, 3.728, 6.103], [1.603, 9.589, 9.964], [0.396, 8.59, 7.819], [4.088, 7.032, 8.514], [5.14, 9.681, 6.985], [4.251, 5.845, 7.426], [2.378, 0.132, 12.605], [5.076, 0.19, 12.492], [7.537, 4.226, 12.555], [0.101, 7.61, 10.191], [0.966, 6.247, 12.15], [7.866, 5.01, 7.714], [4.957, 4.532, 6.788], [5.914, 10.472, 8.186], [8.242, 10.501, 9.474], [1.022, 4.642, 8.677], [4.654, 8.32, 7.724], [6.813, 1.452, 11.049], [6.355, 8.832, 10.309], [7.579, 8.41, 8.015], [7.849, 2.363, 8.454], [6.682, 3.648, 13.775], [9.134, 9.117, 5.943], [9.218, 2.082, 10.861], [1.551, 3.405, 7.765], [7.126, 4.296, 10.064], [1.189, 8.236, 9.168], [4.404, 2.732, 17.039], [10.088, 6.92, 11.596], [4.535, 7.812, 12.112], [7.139, 3.821, 8.534], [3.18, 4.917, 12.333], [9.204, 5.132, 5.571], [1.759, 4.984, 11.556], [6.347, 9.361, 5.909], [3.873, 10.435, 6.312], [1.979, 5.088, 9.911], [6.552, 0.809, 12.565], [7.524, 7.031, 5.828], [6.663, 6.471, 11.571], [1.072, 1.614, 10.182], [2.306, 0.413, 6.453], [3.581, 0.822, 10.35], [7.704, 5.474, 6.166], [7.001, 9.549, 9.009], [0.225, 5.644, 5.959], [2.143, 3.384, 6.223], [7.676, 8.526, 6.39], [5.615, 3.677, 8.005], [6.231, 4.824, 5.759], [2.024, 1.841, 5.72], [4.942, 6.664, 9.783], [7.596, 10.178, 13.053], [0.423, 7.21, 5.503], [0.58, 5.734, 7.553], [1.295, 9.807, 5.788], [1.266, 4.502, 5.394], [0.193, 8.676, 6.228], [5.603, 7.552, 10.966], [7.611, 5.204, 11.292], [7.98, 1.544, 9.928], [9.107, 5.732, 11.103], [3.598, 3.667, 13.386], [3.825, 2.415, 12.425], [3.652, 0.829, 12.038], [10.262, 7.976, 24.144], [7.137, 5.586, 19.892], [8.512, 10.729, 25.918], [6.765, 9.44, 25.538], [1.47, 6.993, 22.432], [3.267, 5.456, 23.954], [5.314, 5.366, 17.736], [5.016, 3.046, 25.976], [1.434, 1.683, 22.429], [10.273, 8.037, 20.795], [2.735, 3.631, 14.665], [10.269, 4.198, 25.542], [1.514, 1.612, 24.443], [6.77, 5.448, 23.957], [1.518, 3.046, 25.971], [9.093, 1.513, 22.109], [7.471, 9.175, 16.07], [1.613, 1.582, 19.981], [10.263, 9.441, 25.536], [10.352, 6.06, 21.694], [5.01, 10.73, 25.912], [8.514, 8.289, 25.964], [8.91, 8.163, 18.319], [1.728, 9.677, 21.84], [3.128, 6.493, 20.634], [8.456, 6.512, 22.31], [8.514, 6.857, 24.438], [8.006, 8.586, 14.322], [5.666, 10.767, 17.373], [5.081, 8.002, 22.39], [6.071, 9.761, 21.895], [9.588, 10.515, 20.22], [3.073, 11.31, 21.457], [5.011, 8.291, 25.964], [5.014, 5.486, 25.91], [7.444, 9.713, 17.98], [4.845, 6.562, 13.675], [1.51, 10.732, 25.908], [5.013, 6.86, 24.438], [10.724, 11.281, 18.82], [9.707, 2.481, 19.547], [8.518, 3.044, 25.979], [5.015, 1.612, 24.45], [1.516, 5.487, 25.905], [10.747, 2.822, 21.322], [6.768, 10.699, 23.959], [3.265, 7.979, 24.14], [6.769, 4.195, 25.544], [3.267, 2.727, 24.156], [11.384, 9.271, 18.841], [6.764, 7.973, 24.148], [8.068, 9.367, 22.135], [3.262, 10.702, 23.954], [10.266, 5.452, 23.954], [3.267, 4.198, 25.54], [6.767, 2.723, 24.162], [7.257, 4.829, 21.907], [3.707, 6.684, 15.086], [10.265, 2.727, 24.158], [8.516, 1.61, 24.451], [3.478, 3.032, 21.521], [6.985, 3.019, 21.23], [8.837, 11.036, 17.842], [3.263, 9.443, 25.533], [5.022, 0.972, 22.302], [8.023, 1.614, 20.336], [1.513, 6.862, 24.432], [8.519, 5.485, 25.912], [10.258, 10.702, 23.957], [9.953, 9.828, 22.021], [3.117, 8.149, 21.835], [1.515, 8.291, 25.96], [9.729, 4.643, 13.901], [5.174, 4.337, 13.711], [5.069, 5.06, 21.59], [11.284, 1.21, 16.764], [2.669, 5.058, 16.752], [3.451, 4.669, 20.931], [6.706, 2.559, 18.61], [6.288, 7.83, 18.412], [0.93, 7.034, 17.601], [10.494, 7.697, 18.905], [6.584, 7.276, 14.192], [0.058, 10.253, 12.202], [9.413, 7.915, 12.648], [7.925, 5.803, 17.222], [4.069, 9.634, 20.793], [4.234, 1.486, 19.496], [10.146, 1.099, 15.411], [6.675, 6.15, 18.322], [10.131, 4.534, 16.508], [9.802, 9.952, 14.883], [3.556, 4.295, 19.281], [0.413, 1.758, 14.044], [9.159, 6.862, 15.26], [1.445, 4.52, 21.318], [5.236, 1.775, 18.157], [8.759, 2.014, 15.611], [7.384, 4.292, 15.122], [9.052, 5.142, 15.354], [9.281, 4.243, 21.646], [10.304, 6.012, 19.585], [6.826, 10.449, 19.938]]}, "run_times": ["melt and quench of 2 cells with the learned potential PET-MAD, 64 runs (175 atoms): 2,248 to 10,662 s each on 4 vCPUs (AMD EPYC, Intel Xeon).", "r²SCAN relaxation, 127 runs (175 atoms): 218 to 2,602 s each on 16 vCPUs (AMD EPYC, Intel Xeon).", "HSE06 single point, 2 runs (175 atoms): 895 to 1,028 s each on 16 vCPUs (AMD EPYC)."]}